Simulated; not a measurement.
{"formula": "Rb4U3O8(AsO4)2", "space_group": "P2_1/m", "property": "spin–orbit splittings at the band edges", "method": {"name": "r²SCAN with spin–orbit coupling", "program": "dft", "known_error": "In our tests on 11 semiconductors with no atom heavier than tellurium, r²SCAN's split-off energies were typically 5% under the measured ones (in Carrier and Wei, arXiv:cond-mat/0403409), while its gaps are usually too narrow, and its spin splittings have had only one test against measurement (Sakano et al., arXiv:1205.3005)."}, "notes": ["The bands, and so the gap, were made self-consistent with spin–orbit coupling, with no atom moved.", "The crystal has an inversion, which with time reversal keeps every level twofold, so no band's spins are split.", "The remaining notes are on the crystal's structure and ground state.", "Where empty 5f levels set the gap, that in r²SCAN can be far narrower than a hybrid functional's, and we haven't tested it against measurement.", "With spin–orbit coupling a gap in r²SCAN is usually too narrow, so it needn't be nearer the real one than the gap without."], "caution": "The crystal's structure or ground state is in some doubt; see the notes after the results.", "values": {"r²SCAN_gap_without_the_coupling_eV": 2.27, "r²SCAN_gap_with_the_coupling_eV": 1.89, "valence_top_at": "Γ", "conduction_bottom_at": "Γ", "valence_spin_splitting_meV": 0, "valence_spin_splitting_coefficient_α_eV_Å": 0, "conduction_spin_splitting_meV": 0, "conduction_spin_splitting_coefficient_α_eV_Å": 0}, "structure": {"cell": {"a": 7.009, "b": 17.482, "c": 7.098, "beta": 90.86}, "sites": [["Rb", "2a", 0, 0, 0], ["Rb", "2e", 0.0524, 0.25, 0.9593], ["Rb", "4f", 0.1037, 0.1174, 0.4628], ["U", "2e", 0.579, 0.25, 0.284], ["U", "4f", 0.4232, 0.6433, 0.2173], ["As", "4f", 0.4003, 0.5541, 0.7134], ["O", "2e", 0.3196, 0.25, 0.2619], ["O", "2e", 0.5706, 0.25, 0.5994], ["O", "2e", 0.5997, 0.25, 0.9649], ["O", "2e", 0.8384, 0.25, 0.3083], ["O", "4f", 0.1635, 0.637, 0.2392], ["O", "4f", 0.1913, 0.516, 0.6591], ["O", "4f", 0.3185, 0.1438, 0.81], ["O", "4f", 0.3742, 0.6182, 0.8932], ["O", "4f", 0.4216, 0.5081, 0.2359], ["O", "4f", 0.477, 0.6196, 0.5515]], "relaxed_in": "r²SCAN", "starting_structure": "a measured one from the Crystallography Open Database"}, "ground_state": {"method": "r²SCAN", "program": "dft", "energy_above_hull_meV_per_atom": 0, "magnetic_order": "none"}, "notes_on_the_results": {"notes": ["Without the coupling, neither edge is a threefold level that lies clear of the other bands, so no split-off energy is given.", "The remaining notes are on the crystal's structure and ground state.", "The ground state's band edges weren't searched for again with spin–orbit coupling, so its gap with that may be too wide."]}, "run_times": {"this_property": ["r²SCAN+SOC single point with band energies (50 atoms, 12 k-points, with a search for the band edges over many further k-points): 37 s on 16 vCPUs (AMD EPYC)."]}}